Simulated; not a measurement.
{"formula": "Ag4Au4Sn", "space_group": "I4/mmm", "property": "plasma frequency and Fermi velocity", "method": {"name": "r²SCAN", "program": "The DFT code and BoltzTraP2 26.3.1", "known_error": "In our tests on 28 metals, its plasma frequencies missed the measured ones by 13% in the median and were mostly too high, most of all in the magnets Fe and FeSn, at 1.7 and 2.6 times the measured."}, "notes": ["BoltzTraP2 interpolated the bands from 2112 irreducible k-points. The sums over the Fermi surface are at 300 K, without spin–orbit coupling. The plasma frequency is Drude's, unscreened. All electrons are taken to have one mean free path λ, which isn't calculated. Correlations that make electrons heavier are left out."], "structure": {"cell": {"a": 8.686, "c": 4.294}, "sites": [["Ag", "8h", 0.3313, 0.3313, 0], ["Au", "8i", 0.3336, 0, 0], ["Sn", "2a", 0, 0, 0]], "relaxed_in": "r²SCAN", "starting_structure": "a calculated one from the Alexandria database"}, "values": {"plasma_frequency_eV": 6.69, "rms_fermi_velocity_1e5_m_per_s": 10.6, "resistivity_times_mean_free_path_1e-16_ohm_m2": 12.1, "lowest_plasma_frequency_eV": 6.65, "highest_plasma_frequency_eV": 6.76, "resistivity_times_mean_free_path_along_best_axis_1e-16_ohm_m2": 11.0, "resistivity_times_mean_free_path_along_worst_axis_1e-16_ohm_m2": 12.7}, "ground_state": {"method": "r²SCAN", "program": "dft", "energy_above_hull_meV_per_atom": 47, "magnetic_order": "none"}, "notes_on_the_results": {"notes": ["The plasma frequency is 6.65 eV in the ab plane and 6.76 along c, with a root mean square of 6.69. On their own k-mesh, these sums have 0.28 states per eV and atom at the Fermi level.", "The resistivity times λ is 12.7 × 10⁻¹⁶ Ω m² in the ab plane and 11.0 along c, with a harmonic mean of 12.1.", "The remaining notes are on the crystal's structure and ground state.", "Another structure of this formula, one from Alexandria in space group I4/mmm too but with its atoms arranged differently, lies 8 meV per atom below the crystal."]}, "run_times": {"this_property": ["r²SCAN single point with band energies (9 atoms, 320 k-points, bands at 78 k-points): 27 s on 4 vCPUs (Intel Xeon).", "r²SCAN single point with band energies, 10 runs (9 atoms, 320 k-points): from 5 s (bands at 134 k-points) to 32 s (bands at 320 k-points) on 16 vCPUs, summing to 3.0 min.", "BoltzTraP2, band interpolation and Boltzmann transport, 5 runs (9 atoms, 5 bands): from 9 s (357 irreducible k-points) to 46 s (2,112 irreducible k-points) on 4 vCPUs (AMD EPYC), summing to 89 s.", "Together these used 57 vCPU-minutes."]}}